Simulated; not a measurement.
{"material": "ZrO2 with Sn on 6.25% of the cation sites, as a (111) film at 0% biaxial strain", "series": ["ZrO2 with 2 X on cation sites, in a cell of 32 formula units, as a (111) film at 0% strain: the element X changes", "Fluorite oxides with 2 Sn on cation sites, in a cell of 32 formula units, as a (111) film at 0% strain: the host changes", "ZrO2 with 2 Sn on cation sites, in a cell of 32 formula units, as a (111) film: the strain changes"], "method": "Plane-wave PAW DFT in our DFT code, with static nuclei, in a neutral periodic cell of 32 formula units, Zr30Sn2O64. Structures were searched with the learned potential PET-MAD, which also proposed the steps, and relaxed on r²SCAN+rVV10's forces at the k-point (¼, ¼, ¼). Values in r²SCAN, PBEsol and LDA are each relaxed again in that functional, on its own lattice, and HSE06's are single points on the r²SCAN+rVV10 structures. Energies, gaps and charges are taken on four k-points that include Γ, after a search for lower electronic states, which also tries spin in the main method, and in the others if the gap is narrow. A gap is between the last filled and the first empty level there, a defect's included. The smooth cutoff is centred at 570 eV, or 510 eV in HSE06. The film is a bulk cell with no surfaces, whose plane is held at this strain from the same composition's stress-free polar phase (positive is tensile). It can stretch and shear out of that plane. The polar phase's long axis is a, its polar and spacer layers alternate along b, and its polar axis is c. Space groups are those of the pure oxides. The starting state was tested for a plateau by relaxing its atoms further, towards 0.001 eV/Å, and then its cell if they moved, and any fall of over 0.5 meV per formula unit was kept. The reversed states and any minimum on a route weren't tested so. The cations are in one fixed quasi-random arrangement. Coordinations are Hoppe's effective ones, with their weighted bond lengths. The dopants' and vacancies' sites aren't searched again in the reversed state, so it can differ in energy. Uniform reversal is a climbing elastic band on which the rows of anions along c are held in step, as is the ions' net shift along a and b. The atoms are otherwise free. A barrier is its top over the starting state. That top wasn't tested for a second unstable direction, so a lower way may lie beside it. The polarisation is half the charge that a reversal moves along c, by Berry phases. Those phases, and the images' and the reversed state's energies, are at (¼, ¼, ¼). The steepest slope is the field along c at which the band's own path would run downhill throughout. Nothing is relaxed in a field, so it only estimates the intrinsic coercive field. Real films switch by nuclei and moving walls, at lower fields. The free path holds no atoms, and its barrier depends on the cell's size. It was searched with PET-MAD, on which its way between the saddles rests. The other methods have only the saddle that is highest in the main one.", "known_errors": ["The checks against measurements give mean differences, for r²SCAN+rVV10 unless another method is named. Our marks were set beforehand. A value's is in brackets, and changes between compositions or stresses have to be within 50% of their size, with 80% going the right way.", "The polarisation by the tetragonal route, against spontaneous ones inferred from Y-doped HfO2 films: 12% off on 3 values (mark 20%). This met our marks.", "That polarisation, against √3 times the remanent one of (111) HfO2 films with Ce, Y or Zr: 2.1 times as large on 5 values (mark 20%); the changes are 46% off; 2 of 2 go the right way. This missed our marks. A remanent value counts only the part of a film that is polar and switches.", "The steepest slope of a uniform reversal's energy against its polarisation, on the route where it's least, against the coercive fields along c of (111) HfO2 films with Ce, Y or Zr: 7.7 times as large on 5 values (mark 50%). This missed our marks. Films switch by nuclei and moving walls.", "Barriers have no measured values. Other dopants weren't checked, nor the effects of vacancies or strain.", "VASP's r²SCAN+rVV10 differs by 4% on 22 barriers (of 74 meV per formula unit on average).", "In undoped crystals, on 24 barriers (of 106 meV per formula unit on average), the differences from the RPA are 5% for r²SCAN+rVV10, 7% for r²SCAN, 5% for PBEsol, 9% for LDA and 12% for HSE06.", "The free path is searched twice, the second time harder, and the lower sound one is kept. ", "Our DFT code warns that the Berry phases' mesh is coarse, but 2×2×4 k-points changed 15 polarisations by 0.3% at most.", "Another quasi-random arrangement of the dopants changed 48 uniform barriers by 11% on average, and 37 meV per formula unit at most."], "starting_state": {"r²SCAN+rVV10": {"a_b_c_A": [5.279, 5.053, 5.08], "volume_per_cation_site_A3": 33.88, "by_element": {"Sn": {"coordination": 6.4, "bond_A": 2.113, "bader_charge_e": 2.6}, "Zr": {"coordination": 6.7, "bond_A": 2.145, "bader_charge_e": 2.69}, "O": {"coordination": 3.4, "bond_A": 2.142, "bader_charge_e": -1.34}}, "mean_anion_shifts_from_fluorite_A": {"tetragonal_along_a": 0.363, "polar_along_c": 0.28, "antipolar_along_c": 0.281}, "mean_stress_in_the_plane_GPa": -0.3}, "gap_eV": {"r²SCAN+rVV10": 4.21, "HSE06": 5.3}}, "uniform_reversal": {"by the tetragonal structure": {"motion": "The threefold oxygens go back through their fluorite sites, and the same layers end polar.", "barrier_meV_per_formula_unit": {"r²SCAN+rVV10": 39.4, "r²SCAN": 38.3, "PBEsol": 37.6, "LDA": 36.5, "HSE06": 37.6}, "polarisation_uC_per_cm2": {"r²SCAN+rVV10": 51.7, "r²SCAN": 48.8, "PBEsol": 52.5, "LDA": 55.0}, "steepest_slope_as_a_field_there_and_back_MV_per_cm": {"r²SCAN+rVV10": [10.6, 10.2], "r²SCAN": [10.2, 9.8], "PBEsol": [10.2, 9.9], "LDA": [10.7, 10.1]}, "reversed_state's_energy_meV_per_formula_unit": {"r²SCAN+rVV10": 1.0, "r²SCAN": 1.3, "PBEsol": 0.9, "LDA": 0.8}, "r²SCAN+rVV10": {"tetragonal_minimum": "yes", "polarisation_normal_to_the_film_uC_per_cm2": 30.2, "anions'_mean_travel_against_the_cations_A": 0.559, "effective_charge_of_an_anion_over_that_travel_e": -1.96, "images": {"charge_switched_uC_per_cm2": [0.0, 7.2, 14.1, 21.0, 28.0, 39.0, 51.4, 64.0, 74.7, 81.9, 89.0, 96.0, 103.5], "energy_meV_per_formula_unit": [0.0, 6.9, 21.6, 34.6, 39.0, 32.5, 26.2, 33.2, 39.7, 35.0, 21.8, 7.5, 1.0], "largest_force_left_eV_per_A": 0.03}}, "top": {"r²SCAN+rVV10": {"a_b_c_A": [5.256, 5.084, 5.095], "angles_deg": [89.6, 90.1, 89.9], "volume_per_cation_site_A3": 34.03, "by_element": {"Sn": {"coordination": 5.5, "bond_A": 2.073, "bader_charge_e": 2.58}, "Zr": {"coordination": 6.3, "bond_A": 2.136, "bader_charge_e": 2.69}, "O": {"coordination": 3.1, "bond_A": 2.132, "bader_charge_e": -1.34}}, "mean_anion_shifts_from_fluorite_A": {"tetragonal_along_a": 0.315, "polar_along_c": -0.117, "antipolar_along_c": -0.093}, "mean_stress_in_the_plane_GPa": 0.1}, "gap_eV": {"r²SCAN+rVV10": 4.44, "HSE06": 5.53}}}, "with the layers changing roles": {"motion": "The spacer layers turn polar as the polar ones turn into spacers. Halfway is the Pbcn structure, or the tetragonal one where the antipolar shift vanishes.", "barrier_meV_per_formula_unit": {"r²SCAN+rVV10": 39.1, "r²SCAN": 36.8, "PBEsol": 38.1, "LDA": 36.8, "HSE06": 36.7}, "polarisation_uC_per_cm2": {"r²SCAN+rVV10": 51.7, "r²SCAN": 48.6, "PBEsol": 52.5, "LDA": 55.1}, "steepest_slope_as_a_field_there_and_back_MV_per_cm": {"r²SCAN": [9.5, 9.5], "PBEsol": [9.9, 9.8], "LDA": [10.3, 10.3]}, "reversed_state's_energy_meV_per_formula_unit": {"r²SCAN+rVV10": 0.0, "r²SCAN": 0.0, "PBEsol": 0.0, "LDA": 0.0}, "no_field": "In r²SCAN+rVV10 the band takes another way, or is too irregular for one.", "antipolar_shift_near_halfway_A": {"r²SCAN+rVV10": 0.02, "r²SCAN": 0.02, "PBEsol": -0.01, "LDA": 0.0}, "r²SCAN+rVV10": {"polarisation_normal_to_the_film_uC_per_cm2": 30.2, "anions'_mean_travel_against_the_cations_A": 0.559, "effective_charge_of_an_anion_over_that_travel_e": -1.95, "images": {"charge_switched_uC_per_cm2": [0.0, 7.5, 14.5, 20.9, 29.4, 42.6, 32.1, 51.8, 73.4, 80.6, 88.4, 95.7, 103.4], "energy_meV_per_formula_unit": [0.0, 6.8, 20.8, 32.9, 39.1, 35.3, 39.0, 30.1, 39.1, 35.2, 22.0, 7.0, 0.0], "largest_force_left_eV_per_A": 0.04}}, "top": {"r²SCAN+rVV10": {"a_b_c_A": [5.261, 5.076, 5.084], "angles_deg": [89.8, 90.2, 90.0], "volume_per_cation_site_A3": 33.94, "by_element": {"Sn": {"coordination": 5.7, "bond_A": 2.077, "bader_charge_e": 2.59}, "Zr": {"coordination": 6.3, "bond_A": 2.134, "bader_charge_e": 2.69}, "O": {"coordination": 3.1, "bond_A": 2.13, "bader_charge_e": -1.34}}, "mean_anion_shifts_from_fluorite_A": {"tetragonal_along_a": 0.314, "polar_along_c": -0.11, "antipolar_along_c": 0.095}, "mean_stress_in_the_plane_GPa": -0.9}, "gap_eV": {"r²SCAN+rVV10": 4.45, "HSE06": 5.54}}}, "across the cation planes": {"motion": "The threefold oxygens go on through a plane of cations, by the Pbcm structure. That moves charge the opposite way to the other two routes.", "barrier_meV_per_formula_unit": {"r²SCAN+rVV10": 133.5, "r²SCAN": 147.2, "PBEsol": 138.3, "LDA": 136.0, "HSE06": 167.2}, "polarisation_uC_per_cm2": {"r²SCAN+rVV10": 68.6, "r²SCAN": 70.9, "PBEsol": 68.3, "LDA": 67.6}, "steepest_slope_as_a_field_there_and_back_MV_per_cm": {"r²SCAN+rVV10": [13.4, 13.8], "r²SCAN": [14.1, 14.5], "PBEsol": [13.9, 14.3], "LDA": [14.5, 14.8]}, "reversed_state's_energy_meV_per_formula_unit": {"r²SCAN+rVV10": 0.2, "r²SCAN": 0.2, "PBEsol": 0.2, "LDA": 0.2}, "r²SCAN+rVV10": {"polarisation_normal_to_the_film_uC_per_cm2": 40.0, "anions'_mean_travel_against_the_cations_A": 0.713, "effective_charge_of_an_anion_over_that_travel_e": -2.03, "images": {"charge_switched_uC_per_cm2": [0.0, 8.4, 19.3, 33.5, 50.4, 68.8, 87.3, 104.1, 118.0, 128.7, 137.2], "energy_meV_per_formula_unit": [0.0, 7.9, 33.7, 73.9, 115.0, 133.4, 115.0, 73.7, 33.4, 8.0, 0.2], "largest_force_left_eV_per_A": 0.03}}, "top": {"r²SCAN+rVV10": {"a_b_c_A": [5.3, 5.01, 5.016], "angles_deg": [91.3, 90.5, 90.2], "volume_per_cation_site_A3": 33.29, "by_element": {"Sn": {"coordination": 5.9, "bond_A": 2.086, "bader_charge_e": 2.58}, "Zr": {"coordination": 6.1, "bond_A": 2.13, "bader_charge_e": 2.68}, "O": {"coordination": 3.0, "bond_A": 2.113, "bader_charge_e": -1.34}}, "mean_anion_shifts_from_fluorite_A": {"tetragonal_along_a": 0.367, "polar_along_c": 0.628, "antipolar_along_c": 0.628}, "mean_stress_in_the_plane_GPa": 2.0}, "gap_eV": {"r²SCAN+rVV10": 4.33, "HSE06": 5.33}}}}, "easiest_uniform_route": {"r²SCAN+rVV10": "with the layers changing roles or by the tetragonal structure (within 2 meV)", "r²SCAN": "with the layers changing roles or by the tetragonal structure (within 2 meV)", "PBEsol": "by the tetragonal structure or with the layers changing roles (within 2 meV)", "LDA": "by the tetragonal structure or with the layers changing roles (within 2 meV)", "HSE06": "with the layers changing roles or by the tetragonal structure (within 2 meV)"}, "lowest_free_path_found": {"search": "PET-MAD relaxed 14 paths, towards 3 reversed states. The one that was kept, by its r²SCAN+rVV10 top, began as the route with the layers changing roles, taken as a moving front. It has 2 high summits in PET-MAD, of which r²SCAN+rVV10 refined 2.", "barrier_meV_per_formula_unit": {"r²SCAN+rVV10": 35.6, "r²SCAN": 33.4, "PBEsol": 35.3, "LDA": 34.4, "HSE06": 32.0}, "r²SCAN+rVV10": {"barrier_eV_per_cell": 1.14, "barrier_over_the_lowest_uniform_one": 0.91, "rows_of_oxygen_at_the_top": {"under a fifth of the way": 0, "on their way": 8, "over four fifths of the way": 8}}, "top": {"r²SCAN+rVV10": {"a_b_c_A": [5.263, 5.077, 5.089], "angles_deg": [89.7, 90.1, 89.9], "volume_per_cation_site_A3": 33.99, "by_element": {"Sn": {"coordination": 5.6, "bond_A": 2.062, "bader_charge_e": 2.59}, "Zr": {"coordination": 6.3, "bond_A": 2.134, "bader_charge_e": 2.69}, "O": {"coordination": 3.1, "bond_A": 2.129, "bader_charge_e": -1.34}}, "mean_anion_shifts_from_fluorite_A": {"tetragonal_along_a": 0.319, "polar_along_c": -0.114, "antipolar_along_c": 0.103}, "mean_stress_in_the_plane_GPa": -0.9}, "gap_eV": {"r²SCAN+rVV10": 4.5, "HSE06": 5.6}}}, "changes": {"from": "ZrO2 with Sn on 6.25% of the cation sites, stress-free", "the barrier to uniform reversal by the tetragonal structure, in meV per formula unit": {"r²SCAN+rVV10": -0.3, "r²SCAN": -0.1, "PBEsol": -0.3, "LDA": 0.6, "HSE06": -0.1, "methods_agree_on_the_sign": "too close to tell"}, "the barrier to uniform reversal with the layers changing roles, in meV per formula unit": "Not compared, as the two cases' bands pass by different structures halfway.", "the barrier to uniform reversal across the cation planes, in meV per formula unit": {"r²SCAN+rVV10": 4.0, "r²SCAN": 3.6, "PBEsol": 3.5, "LDA": 5.9, "HSE06": 2.9, "methods_agree_on_the_sign": "yes"}, "the barrier on the lowest free path found, in meV per formula unit": {"r²SCAN+rVV10": 1.2, "r²SCAN": 1.0, "PBEsol": 1.0, "LDA": 1.4, "HSE06": 0.7, "methods_agree_on_the_sign": "too close to tell", "note": "In the other case the free path's top may not be its true saddle."}, "the polarisation that reverses by the tetragonal structure, in μC/cm²": {"r²SCAN+rVV10": -0.1, "r²SCAN": 0.0, "PBEsol": 0.0, "LDA": 0.1, "methods_agree_on_the_sign": "too close to tell"}, "the polarisation that reverses across the cation planes, in μC/cm²": {"r²SCAN+rVV10": 0.1, "r²SCAN": 0.1, "PBEsol": 0.1, "LDA": 0.0, "methods_agree_on_the_sign": "too close to tell"}}, "r²SCAN+rVV10_structure_at_the_top_with_the_layers_changing_roles": {"cell_A": [[10.521, 0.039, 0.002], [-0.029, 10.153, 0.002], [-0.029, 0.039, 10.168]], "fractional_positions": {"Sn": "0.0153 0.9989 0.0237; 0.2348 0.4973 0.2758", "Zr": "0.0062 0.9966 0.5274; 0.9928 0.2479 0.2735; 0.9906 0.2566 0.7766; 0.0071 0.4976 0.0243; 0.0056 0.4969 0.5270; 0.9905 0.7513 0.2750; 0.9928 0.7571 0.7783; 0.2413 0.9946 0.2790; 0.2466 0.9984 0.7731; 0.2564 0.2560 0.0275; 0.2596 0.2510 0.5254; 0.2444 0.4972 0.7757; 0.2585 0.7545 0.0251; 0.2577 0.7486 0.5249; 0.5037 0.9997 0.0267; 0.5056 0.9967 0.5237; 0.4972 0.2518 0.2764; 0.4927 0.2551 0.7762; 0.5048 0.5004 0.0266; 0.5062 0.4964 0.5231; 0.4964 0.7507 0.2756; 0.4940 0.7541 0.7750; 0.7456 0.9953 0.2741; 0.7431 0.0004 0.7761; 0.7518 0.2513 0.0243; 0.7579 0.2522 0.5257; 0.7473 0.4960 0.2742; 0.7429 0.4991 0.7764; 0.7526 0.7527 0.0255; 0.7577 0.7531 0.5266", "O": "0.1606 0.1147 0.1324; 0.0891 0.1096 0.3805; 0.1623 0.1100 0.6284; 0.0869 0.1156 0.8809; 0.1009 0.3680 0.1484; 0.1507 0.3649 0.3971; 0.1027 0.3659 0.6480; 0.1458 0.3705 0.8991; 0.1626 0.6149 0.1324; 0.0887 0.6096 0.3795; 0.1627 0.6090 0.6286; 0.0896 0.6163 0.8820; 0.0991 0.8687 0.1478; 0.1469 0.8630 0.3979; 0.1035 0.8658 0.6483; 0.1485 0.8716 0.8985; 0.4114 0.1473 0.1266; 0.3420 0.1289 0.3835; 0.4113 0.1343 0.6339; 0.3361 0.1400 0.8808; 0.3497 0.3933 0.1519; 0.4033 0.3704 0.4045; 0.3524 0.3808 0.6495; 0.3960 0.3834 0.8997; 0.4158 0.6493 0.1236; 0.3416 0.6256 0.3805; 0.4122 0.6360 0.6314; 0.3390 0.6381 0.8803; 0.3502 0.8897 0.1469; 0.3971 0.8740 0.3998; 0.3524 0.8795 0.6479; 0.3980 0.8835 0.8975; 0.6583 0.1140 0.1324; 0.5907 0.1108 0.3805; 0.6608 0.1126 0.6290; 0.5877 0.1152 0.8819; 0.6010 0.3700 0.1487; 0.6514 0.3675 0.3978; 0.6030 0.3685 0.6491; 0.6448 0.3712 0.8994; 0.6604 0.6129 0.1320; 0.5912 0.6109 0.3798; 0.6620 0.6133 0.6302; 0.5904 0.6154 0.8816; 0.5999 0.8704 0.1489; 0.6481 0.8669 0.3985; 0.6029 0.8688 0.6486; 0.6470 0.8712 0.8991; 0.9082 0.1250 0.1296; 0.8399 0.1364 0.3810; 0.9125 0.1384 0.6311; 0.8326 0.1490 0.8736; 0.8515 0.3729 0.1494; 0.9013 0.3798 0.3976; 0.8524 0.3844 0.6477; 0.8952 0.3896 0.8972; 0.9088 0.6291 0.1332; 0.8401 0.6357 0.3829; 0.9141 0.6401 0.6310; 0.8381 0.6457 0.8775; 0.8470 0.8698 0.1542; 0.8981 0.8818 0.3989; 0.8529 0.8837 0.6498; 0.8988 0.8929 0.9023"}}, "run_times": ["tighter r²SCAN+rVV10 relaxations of the phases in our DFT code, 6 runs (96 atoms): 53 to 88 s each on 8 vCPUs (AMD EPYC, AMD EPYC 9755).", "one route's r²SCAN+rVV10 relaxations and elastic bands in our DFT code, with starts and steps from PET-MAD, 3 runs (96 atoms): 563 to 1,111 s each on 8 vCPUs (AMD EPYC 9755).", "a search for paths with PET-MAD, and its r²SCAN+rVV10 saddles in our DFT code, 2 runs (96 atoms): 1,219 to 1,609 s each on 16 vCPUs (AMD EPYC 9755, Intel Xeon Platinum 8488C).", "r²SCAN+rVV10 single points in our DFT code, with a search for lower electronic states and Bader charges (96 atoms): 1,942 s on 8 vCPUs (AMD EPYC 9755).", "the phases, bands and saddle relaxed again in r²SCAN, in our DFT code, with steps from PET-MAD (96 atoms): 2,019 s on 8 vCPUs (AMD EPYC 9755).", "tighter r²SCAN relaxations of the phases in our DFT code (96 atoms): 286 s on 8 vCPUs (AMD EPYC 9755).", "r²SCAN single points in our DFT code, with a search for lower electronic states (96 atoms): 791 s on 8 vCPUs (AMD EPYC 9755).", "the phases, bands and saddle relaxed again in PBEsol, in our DFT code, with steps from PET-MAD (96 atoms): 1,587 s on 8 vCPUs (AMD EPYC 9755).", "tighter PBEsol relaxations of the phases in our DFT code (96 atoms): 157 s on 8 vCPUs (AMD EPYC 9755).", "PBEsol single points in our DFT code, with a search for lower electronic states (96 atoms): 196 s on 8 vCPUs (AMD EPYC 9755).", "the phases, bands and saddle relaxed again in LDA, in our DFT code, with steps from PET-MAD (96 atoms): 1,655 s on 8 vCPUs (AMD EPYC 9755).", "tighter LDA relaxations of the phases in our DFT code (96 atoms): 193 s on 8 vCPUs (AMD EPYC 9755).", "LDA single points in our DFT code, with a search for lower electronic states (96 atoms): 185 s on 8 vCPUs (AMD EPYC 9755).", "HSE06 single points in our DFT code, with a search for lower electronic states (96 atoms): 60 s on one H100.", "r²SCAN+rVV10 single points in our DFT code, with a search for lower electronic states and Berry phases (96 atoms): 2,083 s on 8 vCPUs (AMD EPYC 9755).", "r²SCAN single points in our DFT code, with a search for lower electronic states and Berry phases (96 atoms): 2,046 s on 8 vCPUs (AMD EPYC 9755).", "PBEsol single points in our DFT code, with a search for lower electronic states and Berry phases (96 atoms): 574 s on 8 vCPUs (AMD EPYC 9755).", "LDA single points in our DFT code, with a search for lower electronic states and Berry phases (96 atoms): 463 s on 8 vCPUs (AMD EPYC 9755)."]}